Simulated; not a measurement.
{"series": "Short-range repulsion between Lu and another atom", "what_changes": "the other atom's element", "about": "These values are gathered from the members' own records, and the series may have further members that aren't given here. A pair of members is compared in the methods that have both. The methods disagree on it if two put it in opposite orders, each by more than any stated margin, and it's otherwise too close to tell if one is within that margin. Signs are counted likewise. A percentage is null where the mean size is within the margin. Agreement between methods doesn't show that they're right.", "quantities": [{"quantity": "the closest approach at 10 eV, in Å", "methods_and_checks": [{"for": ["H", "He", "Li", "Be", "B", "C", "N", "O", "F", "Ne", "Na", "Mg", "Si", "P", "S", "Cl", "Ar", "K", "Ca", "Sc", "Ti", "V", "Cr", "Mn", "Fe", "Co", "Ni", "Cu", "Zn", "Ga", "Ge", "As", "Se", "Br", "Kr", "Rb", "Sr", "Y", "Zr", "Nb", "Mo", "Ru", "Rh", "Pd", "Ag", "Cd", "In", "Sn", "Sb", "Te", "I", "Xe", "Cs", "Ba", "La", "Lu", "Hf", "Ta", "W", "Re", "Os", "Ir", "Pt", "Au", "Hg", "Tl", "Pb", "Bi"], "about": "All-electron calculations in PySCF, spin-unrestricted, with scalar relativity (spin-free X2C), Gaussian nuclei, density fitting and no spin–orbit coupling. The basis is Dyall's uncontracted all-electron triple-zeta one, to which we added even-tempered diffuse functions, and d and f functions in its gaps. It has no counterpoise correction. Of the functionals, r²SCAN is the main one, and only ωB97M-V has a term for dispersion. At each distance r²SCAN searched the spins and the numbers of filled σ, π, δ and φ orbitals, in the like double-zeta basis, with real orbitals and the symmetry C2v. It moved one electron at a time, tried the neighbouring distances' configurations and orbitals, and tried opposite spins on the two atoms. The other methods ranked up to twelve of its configurations within 2 eV of its lowest, in that basis. Its own lowest few and each of theirs were then run in the triple-zeta basis, where each method gives its lowest. They all start from r²SCAN's orbitals, so they can miss a state that it puts higher or lacks, as where Hartree–Fock would part the two spins further, or slide into another of the same symmetry. No solution's stability was tested, so one may be a saddle point, and too high. For each free atom, up to eight within 2 eV were run in every method. A d-block atom was also run from every high-spin filling of its s and d orbitals, and of their hybrids. Under about 100 eV, Hartree–Fock then made a like search of its own for the pair, and gives the lower of its two results. MP2 and CCSD(T) weren't run on that search's states. The turning point of a head-on collision with that energy in the centre-of-mass frame, by interpolating each method's energies. MP2 and CCSD(T) freeze the inner shells of heavy pairs. Hartree–Fock has no correlation, so it's also tallied apart. Pairs of noble gases missed our check against 26 curves of 14 pairs, which were fitted to the scattering of fast beams between 1954 and 1974, and mostly come from one review (Leonas, Sov. Phys. Usp. 15, 266 (1973)). At the middles of those curves, from 0.4 to 78 eV, r²SCAN's closest approach is off by a mean 5.4% (the mark was 5%, the signed mean is +3.7% and the worst 13%), CCSD(T)'s by 5.4% and the ZBL formula's by 9.7%. In its changes between pairs, of a mean 0.61 Å, r²SCAN is off by 21% (the mark was a third), with the right sign in 219 of the 222 over 0.1 Å. Other pairs are unchecked."}, {"for": ["Tc"], "about": "All-electron calculations in PySCF, spin-unrestricted, with scalar relativity (spin-free X2C), Gaussian nuclei, density fitting and no spin–orbit coupling. The basis is Dyall's uncontracted all-electron triple-zeta one, to which we added even-tempered diffuse functions, and d and f functions in its gaps. It has no counterpoise correction. Of the functionals, r²SCAN is the main one, and only ωB97M-V has a term for dispersion. At each distance r²SCAN searched the spins and the numbers of filled σ, π, δ and φ orbitals, in the like double-zeta basis, with real orbitals and the symmetry C2v. It moved one electron at a time, tried the neighbouring distances' configurations and orbitals, and tried opposite spins on the two atoms. The other methods ranked up to twelve of its configurations within 2 eV of its lowest, in that basis. Its own lowest few and each of theirs were then run in the triple-zeta basis, where each method gives its lowest. They all start from r²SCAN's orbitals, so they can miss a state that it puts higher or lacks, as where Hartree–Fock would part the two spins further, or slide into another of the same symmetry. No solution's stability was tested, so one may be a saddle point, and too high. For each free atom, up to eight within 2 eV were run in every method. A d-block atom was also run from every high-spin filling of its s and d orbitals, and of their hybrids. Under about 100 eV, Hartree–Fock then made a like search of its own for the pair, and gives the lower of its two results. MP2 and CCSD(T) weren't run on that search's states. Since r²SCAN doesn't keep Tc's d⁵s², every method, with MP2 and CCSD(T), was also run under about 15 eV from the free atoms' Hartree–Fock orbitals, with Tc in that state and any spins opposed, and gives its lowest result. The turning point of a head-on collision with that energy in the centre-of-mass frame, by interpolating each method's energies. MP2 and CCSD(T) freeze the inner shells of heavy pairs. Hartree–Fock has no correlation, so it's also tallied apart. Pairs of noble gases missed our check against 26 curves of 14 pairs, which were fitted to the scattering of fast beams between 1954 and 1974, and mostly come from one review (Leonas, Sov. Phys. Usp. 15, 266 (1973)). At the middles of those curves, from 0.4 to 78 eV, r²SCAN's closest approach is off by a mean 5.4% (the mark was 5%, the signed mean is +3.7% and the worst 13%), CCSD(T)'s by 5.4% and the ZBL formula's by 9.7%. In its changes between pairs, of a mean 0.61 Å, r²SCAN is off by 21% (the mark was a third), with the right sign in 219 of the 222 over 0.1 Å. Other pairs are unchecked."}], "members": [{"member": "H", "r²SCAN": 0.977, "LDA": 0.967, "PBE0": 0.979, "ωB97M-V": 0.977, "Hartree–Fock": 1.004, "MP2": 0.972, "CCSD(T)": 0.976}, {"member": "He", "r²SCAN": 1.202, "LDA": 1.183, "PBE0": 1.204, "ωB97M-V": 1.208, "Hartree–Fock": 1.229, "MP2": 1.205, "CCSD(T)": 1.209}, {"member": "Li", "r²SCAN": 1.288, "LDA": 1.267, "PBE0": 1.295, "ωB97M-V": 1.298, "Hartree–Fock": 1.327, "MP2": 1.303, "CCSD(T)": 1.299}, {"member": "Be", "r²SCAN": 1.332, "LDA": 1.308, "PBE0": 1.343, "ωB97M-V": 1.357, "Hartree–Fock": 1.392, "MP2": 1.354, "CCSD(T)": 1.362}, {"member": "B", "r²SCAN": 1.27, "LDA": 1.246, "PBE0": 1.278, "ωB97M-V": 1.283, "Hartree–Fock": 1.347, "MP2": 1.27, "CCSD(T)": 1.292}, {"member": "C", "r²SCAN": 1.228, "LDA": 1.207, "PBE0": 1.234, "ωB97M-V": 1.238, "Hartree–Fock": 1.289, "MP2": 1.228, "CCSD(T)": 1.246}, {"member": "N", "r²SCAN": 1.218, "LDA": 1.197, "PBE0": 1.222, "ωB97M-V": 1.224, "Hartree–Fock": 1.279, "MP2": 1.214, "CCSD(T)": 1.231}, {"member": "O", "r²SCAN": 1.207, "LDA": 1.189, "PBE0": 1.211, "ωB97M-V": 1.215, "Hartree–Fock": 1.25, "MP2": 1.201, "CCSD(T)": 1.215}, {"member": "F", "r²SCAN": 1.26, "LDA": 1.24, "PBE0": 1.262, "ωB97M-V": 1.264, "Hartree–Fock": 1.292, "MP2": 1.254, "CCSD(T)": 1.263}, {"member": "Ne", "r²SCAN": 1.466, "LDA": 1.448, "PBE0": 1.472, "ωB97M-V": 1.477, "Hartree–Fock": 1.493, "MP2": 1.472, "CCSD(T)": 1.476}, {"member": "Na", "r²SCAN": 1.587, "LDA": 1.566, "PBE0": 1.596, "ωB97M-V": 1.603, "Hartree–Fock": 1.63, "MP2": 1.611, "CCSD(T)": 1.6}, {"member": "Mg", "r²SCAN": 1.646, "LDA": 1.634, "PBE0": 1.661, "ωB97M-V": 1.675, "Hartree–Fock": 1.69, "MP2": 1.659, "CCSD(T)": 1.667}, {"member": "Si", "r²SCAN": 1.544, "LDA": 1.523, "PBE0": 1.553, "ωB97M-V": 1.557, "Hartree–Fock": 1.611, "MP2": 1.548, "CCSD(T)": 1.563}, {"member": "P", "r²SCAN": 1.537, "LDA": 1.51, "PBE0": 1.545, "ωB97M-V": 1.546, "Hartree–Fock": 1.61, "MP2": 1.54, "CCSD(T)": 1.555}, {"member": "S", "r²SCAN": 1.516, "LDA": 1.493, "PBE0": 1.523, "ωB97M-V": 1.529, "Hartree–Fock": 1.581, "MP2": 1.513, "CCSD(T)": 1.531}, {"member": "Cl", "r²SCAN": 1.537, "LDA": 1.512, "PBE0": 1.542, "ωB97M-V": 1.546, "Hartree–Fock": 1.593, "MP2": 1.528, "CCSD(T)": 1.546}, {"member": "Ar", "r²SCAN": 1.699, "LDA": 1.67, "PBE0": 1.709, "ωB97M-V": 1.718, "Hartree–Fock": 1.758, "MP2": 1.701, "CCSD(T)": 1.716}, {"member": "K", "r²SCAN": 1.73, "LDA": 1.694, "PBE0": 1.743, "ωB97M-V": 1.756, "Hartree–Fock": 1.829, "MP2": 1.737, "CCSD(T)": 1.763}, {"member": "Ca", "r²SCAN": 1.673, "LDA": 1.647, "PBE0": 1.7, "ωB97M-V": 1.722, "Hartree–Fock": 1.796, "MP2": 1.706, "CCSD(T)": 1.733}, {"member": "Sc", "r²SCAN": 1.584, "LDA": 1.55, "PBE0": 1.606, "ωB97M-V": 1.622, "Hartree–Fock": 1.712, "MP2": 1.581, "CCSD(T)": 1.624}, {"member": "Ti", "r²SCAN": 1.533, "LDA": 1.49, "PBE0": 1.545, "ωB97M-V": 1.56, "Hartree–Fock": 1.674, "MP2": 1.51, "CCSD(T)": 1.56}, {"member": "V", "r²SCAN": 1.494, "LDA": 1.454, "PBE0": 1.511, "ωB97M-V": 1.518, "Hartree–Fock": 1.646, "MP2": 1.447, "CCSD(T)": 1.509}, {"member": "Cr", "r²SCAN": 1.496, "LDA": 1.45, "PBE0": 1.512, "ωB97M-V": 1.518, "Hartree–Fock": 1.665, "MP2": 1.44, "CCSD(T)": 1.506}, {"member": "Mn", "r²SCAN": 1.468, "LDA": 1.42, "PBE0": 1.496, "ωB97M-V": 1.514, "Hartree–Fock": 1.681, "MP2": 1.403, "CCSD(T)": 1.517}, {"member": "Fe", "r²SCAN": 1.424, "LDA": 1.384, "PBE0": 1.448, "ωB97M-V": 1.463, "Hartree–Fock": 1.642, "MP2": 1.374, "CCSD(T)": 1.448}, {"member": "Co", "r²SCAN": 1.414, "LDA": 1.379, "PBE0": 1.433, "ωB97M-V": 1.445, "Hartree–Fock": 1.636, "MP2": 1.371, "CCSD(T)": 1.431}, {"member": "Ni", "r²SCAN": 1.444, "LDA": 1.417, "PBE0": 1.458, "ωB97M-V": 1.467, "Hartree–Fock": 1.602, "MP2": 1.413, "CCSD(T)": 1.453}, {"member": "Cu", "r²SCAN": 1.528, "LDA": 1.511, "PBE0": 1.547, "ωB97M-V": 1.553, "Hartree–Fock": 1.602, "MP2": 1.527, "CCSD(T)": 1.543}, {"member": "Zn", "r²SCAN": 1.649, "LDA": 1.632, "PBE0": 1.667, "ωB97M-V": 1.679, "Hartree–Fock": 1.713, "MP2": 1.657, "CCSD(T)": 1.675}, {"member": "Ga", "r²SCAN": 1.652, "LDA": 1.633, "PBE0": 1.667, "ωB97M-V": 1.677, "Hartree–Fock": 1.72, "MP2": 1.658, "CCSD(T)": 1.674}, {"member": "Ge", "r²SCAN": 1.623, "LDA": 1.601, "PBE0": 1.634, "ωB97M-V": 1.641, "Hartree–Fock": 1.691, "MP2": 1.622, "CCSD(T)": 1.638}, {"member": "As", "r²SCAN": 1.631, "LDA": 1.603, "PBE0": 1.639, "ωB97M-V": 1.643, "Hartree–Fock": 1.707, "MP2": 1.627, "CCSD(T)": 1.643}, {"member": "Se", "r²SCAN": 1.624, "LDA": 1.6, "PBE0": 1.631, "ωB97M-V": 1.639, "Hartree–Fock": 1.687, "MP2": 1.625, "CCSD(T)": 1.642}, {"member": "Br", "r²SCAN": 1.654, "LDA": 1.628, "PBE0": 1.658, "ωB97M-V": 1.663, "Hartree–Fock": 1.707, "MP2": 1.647, "CCSD(T)": 1.664}, {"member": "Kr", "r²SCAN": 1.811, "LDA": 1.78, "PBE0": 1.819, "ωB97M-V": 1.828, "Hartree–Fock": 1.87, "MP2": 1.812, "CCSD(T)": 1.827}, {"member": "Rb", "r²SCAN": 1.84, "LDA": 1.806, "PBE0": 1.85, "ωB97M-V": 1.863, "Hartree–Fock": 1.934, "MP2": 1.844, "CCSD(T)": 1.867}, {"member": "Sr", "r²SCAN": 1.799, "LDA": 1.778, "PBE0": 1.82, "ωB97M-V": 1.846, "Hartree–Fock": 1.906, "MP2": 1.819, "CCSD(T)": 1.847}, {"member": "Y", "r²SCAN": 1.717, "LDA": 1.684, "PBE0": 1.727, "ωB97M-V": 1.743, "Hartree–Fock": 1.812, "MP2": 1.703, "CCSD(T)": 1.742}, {"member": "Zr", "r²SCAN": 1.654, "LDA": 1.616, "PBE0": 1.658, "ωB97M-V": 1.67, "Hartree–Fock": 1.752, "MP2": 1.636, "CCSD(T)": 1.673}, {"member": "Nb", "r²SCAN": 1.608, "LDA": 1.572, "PBE0": 1.615, "ωB97M-V": 1.619, "Hartree–Fock": 1.725, "MP2": 1.58, "CCSD(T)": 1.615}, {"member": "Mo", "r²SCAN": 1.594, "LDA": 1.553, "PBE0": 1.601, "ωB97M-V": 1.604, "Hartree–Fock": 1.717, "MP2": 1.55, "CCSD(T)": 1.597}, {"member": "Tc", "r²SCAN": 1.543, "LDA": 1.507, "PBE0": 1.55, "ωB97M-V": 1.558, "Hartree–Fock": 1.674, "MP2": 1.499, "CCSD(T)": 1.551}, {"member": "Ru", "r²SCAN": 1.516, "LDA": 1.487, "PBE0": 1.525, "ωB97M-V": 1.531, "Hartree–Fock": 1.616, "MP2": 1.496, "CCSD(T)": 1.526}, {"member": "Rh", "r²SCAN": 1.522, "LDA": 1.495, "PBE0": 1.529, "ωB97M-V": 1.535, "Hartree–Fock": 1.598, "MP2": 1.504, "CCSD(T)": 1.527}, {"member": "Pd", "r²SCAN": 1.575, "LDA": 1.556, "PBE0": 1.587, "ωB97M-V": 1.6, "Hartree–Fock": 1.631, "MP2": 1.568, "CCSD(T)": 1.585}, {"member": "Ag", "r²SCAN": 1.687, "LDA": 1.658, "PBE0": 1.698, "ωB97M-V": 1.702, "Hartree–Fock": 1.751, "MP2": 1.674, "CCSD(T)": 1.691}, {"member": "Cd", "r²SCAN": 1.801, "LDA": 1.779, "PBE0": 1.814, "ωB97M-V": 1.823, "Hartree–Fock": 1.856, "MP2": 1.802, "CCSD(T)": 1.821}, {"member": "In", "r²SCAN": 1.806, "LDA": 1.778, "PBE0": 1.815, "ωB97M-V": 1.819, "Hartree–Fock": 1.865, "MP2": 1.803, "CCSD(T)": 1.815}, {"member": "Sn", "r²SCAN": 1.784, "LDA": 1.756, "PBE0": 1.793, "ωB97M-V": 1.8, "Hartree–Fock": 1.856, "MP2": 1.778, "CCSD(T)": 1.795}, {"member": "Sb", "r²SCAN": 1.785, "LDA": 1.75, "PBE0": 1.789, "ωB97M-V": 1.794, "Hartree–Fock": 1.864, "MP2": 1.772, "CCSD(T)": 1.791}, {"member": "Te", "r²SCAN": 1.785, "LDA": 1.754, "PBE0": 1.789, "ωB97M-V": 1.797, "Hartree–Fock": 1.851, "MP2": 1.77, "CCSD(T)": 1.792}, {"member": "I", "r²SCAN": 1.814, "LDA": 1.783, "PBE0": 1.816, "ωB97M-V": 1.822, "Hartree–Fock": 1.872, "MP2": 1.81, "CCSD(T)": 1.826}, {"member": "Xe", "r²SCAN": 1.951, "LDA": 1.918, "PBE0": 1.959, "ωB97M-V": 1.968, "Hartree–Fock": 2.016, "MP2": 1.954, "CCSD(T)": 1.97}, {"member": "Cs", "r²SCAN": 1.942, "LDA": 1.909, "PBE0": 1.951, "ωB97M-V": 1.964, "Hartree–Fock": 2.045, "MP2": 1.944, "CCSD(T)": 1.97}, {"member": "Ba", "r²SCAN": 1.871, "LDA": 1.851, "PBE0": 1.893, "ωB97M-V": 1.917, "Hartree–Fock": 1.985, "MP2": 1.894, "CCSD(T)": 1.921}, {"member": "La", "r²SCAN": 1.781, "LDA": 1.75, "PBE0": 1.797, "ωB97M-V": 1.809, "Hartree–Fock": 1.901, "MP2": 1.781, "CCSD(T)": 1.82}, {"member": "Lu", "r²SCAN": 1.717, "LDA": 1.689, "PBE0": 1.74, "ωB97M-V": 1.754, "Hartree–Fock": 1.82, "MP2": 1.7, "CCSD(T)": 1.749}, {"member": "Hf", "r²SCAN": 1.68, "LDA": 1.649, "PBE0": 1.694, "ωB97M-V": 1.709, "Hartree–Fock": 1.779}, {"member": "Ta", "r²SCAN": 1.639, "LDA": 1.608, "PBE0": 1.652, "ωB97M-V": 1.668, "Hartree–Fock": 1.749}, {"member": "W", "r²SCAN": 1.628, "LDA": 1.59, "PBE0": 1.637, "ωB97M-V": 1.643, "Hartree–Fock": 1.745}, {"member": "Re", "r²SCAN": 1.605, "LDA": 1.569, "PBE0": 1.617, "ωB97M-V": 1.633, "Hartree–Fock": 1.729, "MP2": 1.583, "CCSD(T)": 1.63}, {"member": "Os", "r²SCAN": 1.566, "LDA": 1.538, "PBE0": 1.575, "ωB97M-V": 1.589, "Hartree–Fock": 1.669, "MP2": 1.546, "CCSD(T)": 1.582}, {"member": "Ir", "r²SCAN": 1.564, "LDA": 1.538, "PBE0": 1.571, "ωB97M-V": 1.582, "Hartree–Fock": 1.638, "MP2": 1.546, "CCSD(T)": 1.572}, {"member": "Pt", "r²SCAN": 1.599, "LDA": 1.577, "PBE0": 1.608, "ωB97M-V": 1.617, "Hartree–Fock": 1.665, "MP2": 1.585, "CCSD(T)": 1.608}, {"member": "Au", "r²SCAN": 1.691, "LDA": 1.666, "PBE0": 1.701, "ωB97M-V": 1.708, "Hartree–Fock": 1.758, "MP2": 1.679, "CCSD(T)": 1.699}, {"member": "Hg", "r²SCAN": 1.831, "LDA": 1.802, "PBE0": 1.84, "ωB97M-V": 1.844, "Hartree–Fock": 1.886, "MP2": 1.825, "CCSD(T)": 1.842}, {"member": "Tl", "r²SCAN": 1.841, "LDA": 1.812, "PBE0": 1.848, "ωB97M-V": 1.852, "Hartree–Fock": 1.897, "MP2": 1.835, "CCSD(T)": 1.849}, {"member": "Pb", "r²SCAN": 1.841, "LDA": 1.81, "PBE0": 1.847, "ωB97M-V": 1.853, "Hartree–Fock": 1.91, "MP2": 1.832, "CCSD(T)": 1.849}, {"member": "Bi", "r²SCAN": 1.843, "LDA": 1.804, "PBE0": 1.844, "ωB97M-V": 1.848, "Hartree–Fock": 1.92, "MP2": 1.826, "CCSD(T)": 1.846}], "agreement": {"margin": 0.005, "all methods but Hartree–Fock": {"on_each_member's_sign": {"agree": 69, "disagree": 0}, "on_each_pair's_order": {"agree": 2227, "disagree": 43, "too_close_to_tell": 76}}, "all methods": {"on_each_member's_sign": {"agree": 69, "disagree": 0}, "on_each_pair's_order": {"agree": 2088, "disagree": 172, "too_close_to_tell": 86}}, "LDA against r²SCAN": {"on_each_member's_sign": {"agree": 69, "disagree": 0}, "on_each_pair's_order": {"agree": 2268, "disagree": 5, "too_close_to_tell": 73}, "mean_difference": -0.0281, "mean_absolute_difference_as_percent_of_the_mean_size": 1.8, "mean_absolute_difference_in_changes_between_members_as_percent_of_their_mean_size": 4.1}, "PBE0 against r²SCAN": {"on_each_member's_sign": {"agree": 69, "disagree": 0}, "on_each_pair's_order": {"agree": 2280, "disagree": 1, "too_close_to_tell": 65}, "mean_difference": 0.0105, "mean_absolute_difference_as_percent_of_the_mean_size": 0.7, "mean_absolute_difference_in_changes_between_members_as_percent_of_their_mean_size": 3.1}, "ωB97M-V against r²SCAN": {"on_each_member's_sign": {"agree": 69, "disagree": 0}, "on_each_pair's_order": {"agree": 2263, "disagree": 11, "too_close_to_tell": 72}, "mean_difference": 0.0194, "mean_absolute_difference_as_percent_of_the_mean_size": 1.2, "mean_absolute_difference_in_changes_between_members_as_percent_of_their_mean_size": 5.5}, "MP2 against r²SCAN": {"on_each_member's_sign": {"agree": 66, "disagree": 0}, "on_each_pair's_order": {"agree": 2060, "disagree": 23, "too_close_to_tell": 62}, "mean_difference": -0.00835, "mean_absolute_difference_as_percent_of_the_mean_size": 0.9, "mean_absolute_difference_in_changes_between_members_as_percent_of_their_mean_size": 9.2}, "CCSD(T) against r²SCAN": {"on_each_member's_sign": {"agree": 66, "disagree": 0}, "on_each_pair's_order": {"agree": 2073, "disagree": 12, "too_close_to_tell": 60}, "mean_difference": 0.0174, "mean_absolute_difference_as_percent_of_the_mean_size": 1.1, "mean_absolute_difference_in_changes_between_members_as_percent_of_their_mean_size": 5.9}, "Hartree–Fock against r²SCAN": {"on_each_member's_sign": {"agree": 69, "disagree": 0}, "on_each_pair's_order": {"agree": 2136, "disagree": 129, "too_close_to_tell": 81}, "mean_difference": 0.0867, "mean_absolute_difference_as_percent_of_the_mean_size": 5.4, "mean_absolute_difference_in_changes_between_members_as_percent_of_their_mean_size": 20.6}}}, {"quantity": "the closest approach at 100 eV, in Å", "methods_and_checks": [{"for": ["H", "He", "Li", "Be", "B", "C", "N", "O", "F", "Ne", "Na", "Mg", "Si", "P", "S", "Cl", "Ar", "K", "Ca", "Sc", "Ti", "V", "Cr", "Mn", "Fe", "Co", "Ni", "Cu", "Zn", "Ga", "Ge", "As", "Se", "Br", "Kr", "Rb", "Sr", "Y", "Zr", "Nb", "Mo", "Ru", "Rh", "Pd", "Ag", "Cd", "In", "Sn", "Sb", "Te", "I", "Xe", "Cs", "Ba", "La", "Lu", "Hf", "Ta", "W", "Re", "Os", "Ir", "Pt", "Au", "Hg", "Tl", "Pb", "Bi"], "about": "All-electron calculations in PySCF, spin-unrestricted, with scalar relativity (spin-free X2C), Gaussian nuclei, density fitting and no spin–orbit coupling. The basis is Dyall's uncontracted all-electron triple-zeta one, to which we added even-tempered diffuse functions, and d and f functions in its gaps. It has no counterpoise correction. Of the functionals, r²SCAN is the main one, and only ωB97M-V has a term for dispersion. At each distance r²SCAN searched the spins and the numbers of filled σ, π, δ and φ orbitals, in the like double-zeta basis, with real orbitals and the symmetry C2v. It moved one electron at a time, tried the neighbouring distances' configurations and orbitals, and tried opposite spins on the two atoms. The other methods ranked up to twelve of its configurations within 2 eV of its lowest, in that basis. Its own lowest few and each of theirs were then run in the triple-zeta basis, where each method gives its lowest. They all start from r²SCAN's orbitals, so they can miss a state that it puts higher or lacks, as where Hartree–Fock would part the two spins further, or slide into another of the same symmetry. No solution's stability was tested, so one may be a saddle point, and too high. For each free atom, up to eight within 2 eV were run in every method. A d-block atom was also run from every high-spin filling of its s and d orbitals, and of their hybrids. Under about 100 eV, Hartree–Fock then made a like search of its own for the pair, and gives the lower of its two results. MP2 and CCSD(T) weren't run on that search's states. The turning point of a head-on collision with that energy in the centre-of-mass frame, by interpolating each method's energies. MP2 and CCSD(T) freeze the inner shells of heavy pairs. Hartree–Fock has no correlation, so it's also tallied apart. Pairs of noble gases missed our check against 26 curves of 14 pairs, which were fitted to the scattering of fast beams between 1954 and 1974, and mostly come from one review (Leonas, Sov. Phys. Usp. 15, 266 (1973)). At the middles of those curves, from 0.4 to 78 eV, r²SCAN's closest approach is off by a mean 5.4% (the mark was 5%, the signed mean is +3.7% and the worst 13%), CCSD(T)'s by 5.4% and the ZBL formula's by 9.7%. In its changes between pairs, of a mean 0.61 Å, r²SCAN is off by 21% (the mark was a third), with the right sign in 219 of the 222 over 0.1 Å. Other pairs are unchecked."}, {"for": ["Tc"], "about": "All-electron calculations in PySCF, spin-unrestricted, with scalar relativity (spin-free X2C), Gaussian nuclei, density fitting and no spin–orbit coupling. The basis is Dyall's uncontracted all-electron triple-zeta one, to which we added even-tempered diffuse functions, and d and f functions in its gaps. It has no counterpoise correction. Of the functionals, r²SCAN is the main one, and only ωB97M-V has a term for dispersion. At each distance r²SCAN searched the spins and the numbers of filled σ, π, δ and φ orbitals, in the like double-zeta basis, with real orbitals and the symmetry C2v. It moved one electron at a time, tried the neighbouring distances' configurations and orbitals, and tried opposite spins on the two atoms. The other methods ranked up to twelve of its configurations within 2 eV of its lowest, in that basis. Its own lowest few and each of theirs were then run in the triple-zeta basis, where each method gives its lowest. They all start from r²SCAN's orbitals, so they can miss a state that it puts higher or lacks, as where Hartree–Fock would part the two spins further, or slide into another of the same symmetry. No solution's stability was tested, so one may be a saddle point, and too high. For each free atom, up to eight within 2 eV were run in every method. A d-block atom was also run from every high-spin filling of its s and d orbitals, and of their hybrids. Under about 100 eV, Hartree–Fock then made a like search of its own for the pair, and gives the lower of its two results. MP2 and CCSD(T) weren't run on that search's states. Since r²SCAN doesn't keep Tc's d⁵s², every method, with MP2 and CCSD(T), was also run under about 15 eV from the free atoms' Hartree–Fock orbitals, with Tc in that state and any spins opposed, and gives its lowest result. The turning point of a head-on collision with that energy in the centre-of-mass frame, by interpolating each method's energies. MP2 and CCSD(T) freeze the inner shells of heavy pairs. Hartree–Fock has no correlation, so it's also tallied apart. Pairs of noble gases missed our check against 26 curves of 14 pairs, which were fitted to the scattering of fast beams between 1954 and 1974, and mostly come from one review (Leonas, Sov. Phys. Usp. 15, 266 (1973)). At the middles of those curves, from 0.4 to 78 eV, r²SCAN's closest approach is off by a mean 5.4% (the mark was 5%, the signed mean is +3.7% and the worst 13%), CCSD(T)'s by 5.4% and the ZBL formula's by 9.7%. In its changes between pairs, of a mean 0.61 Å, r²SCAN is off by 21% (the mark was a third), with the right sign in 219 of the 222 over 0.1 Å. Other pairs are unchecked."}], "members": [{"member": "H", "r²SCAN": 0.537, "LDA": 0.536, "PBE0": 0.537, "ωB97M-V": 0.537, "Hartree–Fock": 0.538, "MP2": 0.536, "CCSD(T)": 0.536}, {"member": "He", "r²SCAN": 0.66, "LDA": 0.658, "PBE0": 0.66, "ωB97M-V": 0.66, "Hartree–Fock": 0.662, "MP2": 0.658, "CCSD(T)": 0.659}, {"member": "Li", "r²SCAN": 0.738, "LDA": 0.735, "PBE0": 0.74, "ωB97M-V": 0.74, "Hartree–Fock": 0.745, "MP2": 0.737, "CCSD(T)": 0.739}, {"member": "Be", "r²SCAN": 0.792, "LDA": 0.788, "PBE0": 0.793, "ωB97M-V": 0.794, "Hartree–Fock": 0.8, "MP2": 0.791, "CCSD(T)": 0.794}, {"member": "B", "r²SCAN": 0.815, "LDA": 0.811, "PBE0": 0.816, "ωB97M-V": 0.817, "Hartree–Fock": 0.823, "MP2": 0.815, "CCSD(T)": 0.818}, {"member": "C", "r²SCAN": 0.83, "LDA": 0.826, "PBE0": 0.831, "ωB97M-V": 0.831, "Hartree–Fock": 0.836, "MP2": 0.829, "CCSD(T)": 0.832}, {"member": "N", "r²SCAN": 0.844, "LDA": 0.839, "PBE0": 0.844, "ωB97M-V": 0.844, "Hartree–Fock": 0.85, "MP2": 0.841, "CCSD(T)": 0.844}, {"member": "O", "r²SCAN": 0.856, "LDA": 0.852, "PBE0": 0.857, "ωB97M-V": 0.858, "Hartree–Fock": 0.862, "MP2": 0.853, "CCSD(T)": 0.856}, {"member": "F", "r²SCAN": 0.882, "LDA": 0.878, "PBE0": 0.883, "ωB97M-V": 0.885, "Hartree–Fock": 0.888, "MP2": 0.879, "CCSD(T)": 0.883}, {"member": "Ne", "r²SCAN": 0.933, "LDA": 0.929, "PBE0": 0.934, "ωB97M-V": 0.936, "Hartree–Fock": 0.938, "MP2": 0.932, "CCSD(T)": 0.934}, {"member": "Na", "r²SCAN": 0.974, "LDA": 0.969, "PBE0": 0.976, "ωB97M-V": 0.977, "Hartree–Fock": 0.982, "MP2": 0.974, "CCSD(T)": 0.975}, {"member": "Mg", "r²SCAN": 1.011, "LDA": 1.007, "PBE0": 1.013, "ωB97M-V": 1.015, "Hartree–Fock": 1.019, "MP2": 1.012, "CCSD(T)": 1.014}, {"member": "Si", "r²SCAN": 1.034, "LDA": 1.029, "PBE0": 1.036, "ωB97M-V": 1.037, "Hartree–Fock": 1.046, "MP2": 1.036, "CCSD(T)": 1.038}, {"member": "P", "r²SCAN": 1.037, "LDA": 1.032, "PBE0": 1.039, "ωB97M-V": 1.04, "Hartree–Fock": 1.05, "MP2": 1.038, "CCSD(T)": 1.042}, {"member": "S", "r²SCAN": 1.04, "LDA": 1.035, "PBE0": 1.042, "ωB97M-V": 1.044, "Hartree–Fock": 1.053, "MP2": 1.039, "CCSD(T)": 1.044}, {"member": "Cl", "r²SCAN": 1.053, "LDA": 1.047, "PBE0": 1.055, "ωB97M-V": 1.057, "Hartree–Fock": 1.066, "MP2": 1.051, "CCSD(T)": 1.056}, {"member": "Ar", "r²SCAN": 1.078, "LDA": 1.072, "PBE0": 1.081, "ωB97M-V": 1.083, "Hartree–Fock": 1.094, "MP2": 1.075, "CCSD(T)": 1.082}, {"member": "K", "r²SCAN": 1.081, "LDA": 1.074, "PBE0": 1.084, "ωB97M-V": 1.087, "Hartree–Fock": 1.103, "MP2": 1.077, "CCSD(T)": 1.086}, {"member": "Ca", "r²SCAN": 1.074, "LDA": 1.069, "PBE0": 1.079, "ωB97M-V": 1.081, "Hartree–Fock": 1.098, "MP2": 1.07, "CCSD(T)": 1.081}, {"member": "Sc", "r²SCAN": 1.061, "LDA": 1.055, "PBE0": 1.064, "ωB97M-V": 1.067, "Hartree–Fock": 1.082, "MP2": 1.054, "CCSD(T)": 1.066}, {"member": "Ti", "r²SCAN": 1.049, "LDA": 1.043, "PBE0": 1.052, "ωB97M-V": 1.055, "Hartree–Fock": 1.072}, {"member": "V", "r²SCAN": 1.04, "LDA": 1.034, "PBE0": 1.043, "ωB97M-V": 1.045, "Hartree–Fock": 1.063, "MP2": 1.029, "CCSD(T)": 1.042}, {"member": "Cr", "r²SCAN": 1.036, "LDA": 1.03, "PBE0": 1.039, "ωB97M-V": 1.04, "Hartree–Fock": 1.059, "MP2": 1.024, "CCSD(T)": 1.037}, {"member": "Mn", "r²SCAN": 1.03, "LDA": 1.024, "PBE0": 1.033, "ωB97M-V": 1.035, "Hartree–Fock": 1.055, "MP2": 1.024, "CCSD(T)": 1.035}, {"member": "Fe", "r²SCAN": 1.028, "LDA": 1.022, "PBE0": 1.031, "ωB97M-V": 1.032, "Hartree–Fock": 1.047, "MP2": 1.022, "CCSD(T)": 1.031}, {"member": "Co", "r²SCAN": 1.033, "LDA": 1.028, "PBE0": 1.035, "ωB97M-V": 1.037, "Hartree–Fock": 1.048, "MP2": 1.028, "CCSD(T)": 1.034}, {"member": "Ni", "r²SCAN": 1.045, "LDA": 1.041, "PBE0": 1.047, "ωB97M-V": 1.048, "Hartree–Fock": 1.056, "MP2": 1.041, "CCSD(T)": 1.046}, {"member": "Cu", "r²SCAN": 1.065, "LDA": 1.063, "PBE0": 1.068, "ωB97M-V": 1.069, "Hartree–Fock": 1.071, "MP2": 1.064, "CCSD(T)": 1.066}, {"member": "Zn", "r²SCAN": 1.094, "LDA": 1.091, "PBE0": 1.096, "ωB97M-V": 1.097, "Hartree–Fock": 1.1, "MP2": 1.092, "CCSD(T)": 1.095}, {"member": "Ga", "r²SCAN": 1.109, "LDA": 1.105, "PBE0": 1.112, "ωB97M-V": 1.113, "Hartree–Fock": 1.119, "MP2": 1.108, "CCSD(T)": 1.112}, {"member": "Ge", "r²SCAN": 1.12, "LDA": 1.116, "PBE0": 1.122, "ωB97M-V": 1.123, "Hartree–Fock": 1.13, "MP2": 1.12, "CCSD(T)": 1.122}, {"member": "As", "r²SCAN": 1.131, "LDA": 1.126, "PBE0": 1.133, "ωB97M-V": 1.134, "Hartree–Fock": 1.141, "MP2": 1.129, "CCSD(T)": 1.133}, {"member": "Se", "r²SCAN": 1.141, "LDA": 1.135, "PBE0": 1.142, "ωB97M-V": 1.144, "Hartree–Fock": 1.151, "MP2": 1.143, "CCSD(T)": 1.146}, {"member": "Br", "r²SCAN": 1.158, "LDA": 1.152, "PBE0": 1.159, "ωB97M-V": 1.162, "Hartree–Fock": 1.169, "MP2": 1.158, "CCSD(T)": 1.162}, {"member": "Kr", "r²SCAN": 1.184, "LDA": 1.178, "PBE0": 1.186, "ωB97M-V": 1.188, "Hartree–Fock": 1.198, "MP2": 1.183, "CCSD(T)": 1.188}, {"member": "Rb", "r²SCAN": 1.188, "LDA": 1.182, "PBE0": 1.19, "ωB97M-V": 1.193, "Hartree–Fock": 1.206, "MP2": 1.186, "CCSD(T)": 1.193}, {"member": "Sr", "r²SCAN": 1.185, "LDA": 1.179, "PBE0": 1.188, "ωB97M-V": 1.191, "Hartree–Fock": 1.203, "MP2": 1.182, "CCSD(T)": 1.19}, {"member": "Y", "r²SCAN": 1.174, "LDA": 1.168, "PBE0": 1.176, "ωB97M-V": 1.179, "Hartree–Fock": 1.19, "MP2": 1.169, "CCSD(T)": 1.178}, {"member": "Zr", "r²SCAN": 1.162, "LDA": 1.156, "PBE0": 1.164, "ωB97M-V": 1.166, "Hartree–Fock": 1.179}, {"member": "Nb", "r²SCAN": 1.153, "LDA": 1.147, "PBE0": 1.155, "ωB97M-V": 1.156, "Hartree–Fock": 1.17}, {"member": "Mo", "r²SCAN": 1.147, "LDA": 1.141, "PBE0": 1.149, "ωB97M-V": 1.15, "Hartree–Fock": 1.165, "MP2": 1.139, "CCSD(T)": 1.148}, {"member": "Tc", "r²SCAN": 1.137, "LDA": 1.131, "PBE0": 1.139, "ωB97M-V": 1.14, "Hartree–Fock": 1.154, "MP2": 1.129, "CCSD(T)": 1.139}, {"member": "Ru", "r²SCAN": 1.136, "LDA": 1.131, "PBE0": 1.138, "ωB97M-V": 1.139, "Hartree–Fock": 1.149, "MP2": 1.132, "CCSD(T)": 1.138}, {"member": "Rh", "r²SCAN": 1.142, "LDA": 1.137, "PBE0": 1.143, "ωB97M-V": 1.144, "Hartree–Fock": 1.152, "MP2": 1.138, "CCSD(T)": 1.143}, {"member": "Pd", "r²SCAN": 1.157, "LDA": 1.153, "PBE0": 1.159, "ωB97M-V": 1.161, "Hartree–Fock": 1.164, "MP2": 1.154, "CCSD(T)": 1.158}, {"member": "Ag", "r²SCAN": 1.18, "LDA": 1.176, "PBE0": 1.181, "ωB97M-V": 1.183, "Hartree–Fock": 1.188, "MP2": 1.177, "CCSD(T)": 1.181}, {"member": "Cd", "r²SCAN": 1.206, "LDA": 1.201, "PBE0": 1.207, "ωB97M-V": 1.209, "Hartree–Fock": 1.213, "MP2": 1.204, "CCSD(T)": 1.208}, {"member": "In", "r²SCAN": 1.221, "LDA": 1.217, "PBE0": 1.223, "ωB97M-V": 1.225, "Hartree–Fock": 1.23, "MP2": 1.221, "CCSD(T)": 1.225}, {"member": "Sn", "r²SCAN": 1.234, "LDA": 1.228, "PBE0": 1.235, "ωB97M-V": 1.237, "Hartree–Fock": 1.245, "MP2": 1.232, "CCSD(T)": 1.236}, {"member": "Sb", "r²SCAN": 1.243, "LDA": 1.236, "PBE0": 1.244, "ωB97M-V": 1.246, "Hartree–Fock": 1.256, "MP2": 1.242, "CCSD(T)": 1.246}, {"member": "Te", "r²SCAN": 1.25, "LDA": 1.243, "PBE0": 1.251, "ωB97M-V": 1.253, "Hartree–Fock": 1.263, "MP2": 1.247, "CCSD(T)": 1.252}, {"member": "I", "r²SCAN": 1.261, "LDA": 1.254, "PBE0": 1.263, "ωB97M-V": 1.265, "Hartree–Fock": 1.277, "MP2": 1.265, "CCSD(T)": 1.269}, {"member": "Xe", "r²SCAN": 1.282, "LDA": 1.274, "PBE0": 1.284, "ωB97M-V": 1.287, "Hartree–Fock": 1.3, "MP2": 1.283, "CCSD(T)": 1.289}, {"member": "Cs", "r²SCAN": 1.28, "LDA": 1.272, "PBE0": 1.283, "ωB97M-V": 1.286, "Hartree–Fock": 1.302, "MP2": 1.281, "CCSD(T)": 1.288}, {"member": "Ba", "r²SCAN": 1.267, "LDA": 1.261, "PBE0": 1.271, "ωB97M-V": 1.274, "Hartree–Fock": 1.291, "MP2": 1.269, "CCSD(T)": 1.277}, {"member": "La", "r²SCAN": 1.247, "LDA": 1.239, "PBE0": 1.25, "ωB97M-V": 1.252, "Hartree–Fock": 1.274, "MP2": 1.246, "CCSD(T)": 1.257}, {"member": "Lu", "r²SCAN": 1.191, "LDA": 1.186, "PBE0": 1.195, "ωB97M-V": 1.197, "Hartree–Fock": 1.208, "MP2": 1.184, "CCSD(T)": 1.194}, {"member": "Hf", "r²SCAN": 1.19, "LDA": 1.185, "PBE0": 1.193, "ωB97M-V": 1.195, "Hartree–Fock": 1.206}, {"member": "Ta", "r²SCAN": 1.187, "LDA": 1.181, "PBE0": 1.189, "ωB97M-V": 1.192, "Hartree–Fock": 1.203}, {"member": "W", "r²SCAN": 1.186, "LDA": 1.18, "PBE0": 1.188, "ωB97M-V": 1.189, "Hartree–Fock": 1.202}, {"member": "Re", "r²SCAN": 1.183, "LDA": 1.177, "PBE0": 1.184, "ωB97M-V": 1.187, "Hartree–Fock": 1.199, "MP2": 1.181, "CCSD(T)": 1.188}, {"member": "Os", "r²SCAN": 1.182, "LDA": 1.177, "PBE0": 1.184, "ωB97M-V": 1.186, "Hartree–Fock": 1.194, "MP2": 1.18, "CCSD(T)": 1.186}, {"member": "Ir", "r²SCAN": 1.189, "LDA": 1.183, "PBE0": 1.19, "ωB97M-V": 1.191, "Hartree–Fock": 1.199, "MP2": 1.186, "CCSD(T)": 1.191}, {"member": "Pt", "r²SCAN": 1.202, "LDA": 1.197, "PBE0": 1.203, "ωB97M-V": 1.205, "Hartree–Fock": 1.21, "MP2": 1.199, "CCSD(T)": 1.204}, {"member": "Au", "r²SCAN": 1.223, "LDA": 1.219, "PBE0": 1.225, "ωB97M-V": 1.226, "Hartree–Fock": 1.231, "MP2": 1.221, "CCSD(T)": 1.226}, {"member": "Hg", "r²SCAN": 1.25, "LDA": 1.246, "PBE0": 1.252, "ωB97M-V": 1.253, "Hartree–Fock": 1.257, "MP2": 1.249, "CCSD(T)": 1.253}, {"member": "Tl", "r²SCAN": 1.267, "LDA": 1.262, "PBE0": 1.268, "ωB97M-V": 1.27, "Hartree–Fock": 1.275, "MP2": 1.266, "CCSD(T)": 1.27}, {"member": "Pb", "r²SCAN": 1.281, "LDA": 1.274, "PBE0": 1.281, "ωB97M-V": 1.283, "Hartree–Fock": 1.291, "MP2": 1.279, "CCSD(T)": 1.283}, {"member": "Bi", "r²SCAN": 1.291, "LDA": 1.285, "PBE0": 1.292, "ωB97M-V": 1.294, "Hartree–Fock": 1.304, "MP2": 1.29, "CCSD(T)": 1.295}], "agreement": {"margin": 0.005, "all methods but Hartree–Fock": {"on_each_member's_sign": {"agree": 69, "disagree": 0}, "on_each_pair's_order": {"agree": 2235, "disagree": 1, "too_close_to_tell": 110}}, "all methods": {"on_each_member's_sign": {"agree": 69, "disagree": 0}, "on_each_pair's_order": {"agree": 2211, "disagree": 11, "too_close_to_tell": 124}}, "LDA against r²SCAN": {"on_each_member's_sign": {"agree": 69, "disagree": 0}, "on_each_pair's_order": {"agree": 2257, "disagree": 0, "too_close_to_tell": 89}, "mean_difference": -0.00522, "mean_absolute_difference_as_percent_of_the_mean_size": 0.5, "mean_absolute_difference_in_changes_between_members_as_percent_of_their_mean_size": 0.9}, "PBE0 against r²SCAN": {"on_each_member's_sign": {"agree": 69, "disagree": 0}, "on_each_pair's_order": {"agree": 2258, "disagree": 0, "too_close_to_tell": 88}, "mean_difference": 0.00191, "mean_absolute_difference_as_percent_of_the_mean_size": 0.2, "mean_absolute_difference_in_changes_between_members_as_percent_of_their_mean_size": 0.6}, "ωB97M-V against r²SCAN": {"on_each_member's_sign": {"agree": 69, "disagree": 0}, "on_each_pair's_order": {"agree": 2255, "disagree": 0, "too_close_to_tell": 91}, "mean_difference": 0.00361, "mean_absolute_difference_as_percent_of_the_mean_size": 0.3, "mean_absolute_difference_in_changes_between_members_as_percent_of_their_mean_size": 1.0}, "MP2 against r²SCAN": {"on_each_member's_sign": {"agree": 63, "disagree": 0}, "on_each_pair's_order": {"agree": 1878, "disagree": 1, "too_close_to_tell": 74}, "mean_difference": -0.00233, "mean_absolute_difference_as_percent_of_the_mean_size": 0.3, "mean_absolute_difference_in_changes_between_members_as_percent_of_their_mean_size": 1.8}, "CCSD(T) against r²SCAN": {"on_each_member's_sign": {"agree": 63, "disagree": 0}, "on_each_pair's_order": {"agree": 1886, "disagree": 0, "too_close_to_tell": 67}, "mean_difference": 0.00306, "mean_absolute_difference_as_percent_of_the_mean_size": 0.3, "mean_absolute_difference_in_changes_between_members_as_percent_of_their_mean_size": 1.5}, "Hartree–Fock against r²SCAN": {"on_each_member's_sign": {"agree": 69, "disagree": 0}, "on_each_pair's_order": {"agree": 2229, "disagree": 0, "too_close_to_tell": 117}, "mean_difference": 0.013, "mean_absolute_difference_as_percent_of_the_mean_size": 1.2, "mean_absolute_difference_in_changes_between_members_as_percent_of_their_mean_size": 4.2}}}, {"quantity": "the closest approach at 100 eV less the ZBL formula's, in % of that", "methods_and_checks": [{"for": ["H", "He", "Li", "Be", "B", "C", "N", "O", "F", "Ne", "Na", "Mg", "Si", "P", "S", "Cl", "Ar", "K", "Ca", "Sc", "Ti", "V", "Cr", "Mn", "Fe", "Co", "Ni", "Cu", "Zn", "Ga", "Ge", "As", "Se", "Br", "Kr", "Rb", "Sr", "Y", "Zr", "Nb", "Mo", "Ru", "Rh", "Pd", "Ag", "Cd", "In", "Sn", "Sb", "Te", "I", "Xe", "Cs", "Ba", "La", "Lu", "Hf", "Ta", "W", "Re", "Os", "Ir", "Pt", "Au", "Hg", "Tl", "Pb", "Bi"], "about": "All-electron calculations in PySCF, spin-unrestricted, with scalar relativity (spin-free X2C), Gaussian nuclei, density fitting and no spin–orbit coupling. The basis is Dyall's uncontracted all-electron triple-zeta one, to which we added even-tempered diffuse functions, and d and f functions in its gaps. It has no counterpoise correction. Of the functionals, r²SCAN is the main one, and only ωB97M-V has a term for dispersion. At each distance r²SCAN searched the spins and the numbers of filled σ, π, δ and φ orbitals, in the like double-zeta basis, with real orbitals and the symmetry C2v. It moved one electron at a time, tried the neighbouring distances' configurations and orbitals, and tried opposite spins on the two atoms. The other methods ranked up to twelve of its configurations within 2 eV of its lowest, in that basis. Its own lowest few and each of theirs were then run in the triple-zeta basis, where each method gives its lowest. They all start from r²SCAN's orbitals, so they can miss a state that it puts higher or lacks, as where Hartree–Fock would part the two spins further, or slide into another of the same symmetry. No solution's stability was tested, so one may be a saddle point, and too high. For each free atom, up to eight within 2 eV were run in every method. A d-block atom was also run from every high-spin filling of its s and d orbitals, and of their hybrids. Under about 100 eV, Hartree–Fock then made a like search of its own for the pair, and gives the lower of its two results. MP2 and CCSD(T) weren't run on that search's states. The turning point of a head-on collision with that energy in the centre-of-mass frame, by interpolating each method's energies. MP2 and CCSD(T) freeze the inner shells of heavy pairs. Hartree–Fock has no correlation, so it's also tallied apart. Pairs of noble gases missed our check against 26 curves of 14 pairs, which were fitted to the scattering of fast beams between 1954 and 1974, and mostly come from one review (Leonas, Sov. Phys. Usp. 15, 266 (1973)). At the middles of those curves, from 0.4 to 78 eV, r²SCAN's closest approach is off by a mean 5.4% (the mark was 5%, the signed mean is +3.7% and the worst 13%), CCSD(T)'s by 5.4% and the ZBL formula's by 9.7%. In its changes between pairs, of a mean 0.61 Å, r²SCAN is off by 21% (the mark was a third), with the right sign in 219 of the 222 over 0.1 Å. Other pairs are unchecked."}, {"for": ["Tc"], "about": "All-electron calculations in PySCF, spin-unrestricted, with scalar relativity (spin-free X2C), Gaussian nuclei, density fitting and no spin–orbit coupling. The basis is Dyall's uncontracted all-electron triple-zeta one, to which we added even-tempered diffuse functions, and d and f functions in its gaps. It has no counterpoise correction. Of the functionals, r²SCAN is the main one, and only ωB97M-V has a term for dispersion. At each distance r²SCAN searched the spins and the numbers of filled σ, π, δ and φ orbitals, in the like double-zeta basis, with real orbitals and the symmetry C2v. It moved one electron at a time, tried the neighbouring distances' configurations and orbitals, and tried opposite spins on the two atoms. The other methods ranked up to twelve of its configurations within 2 eV of its lowest, in that basis. Its own lowest few and each of theirs were then run in the triple-zeta basis, where each method gives its lowest. They all start from r²SCAN's orbitals, so they can miss a state that it puts higher or lacks, as where Hartree–Fock would part the two spins further, or slide into another of the same symmetry. No solution's stability was tested, so one may be a saddle point, and too high. For each free atom, up to eight within 2 eV were run in every method. A d-block atom was also run from every high-spin filling of its s and d orbitals, and of their hybrids. Under about 100 eV, Hartree–Fock then made a like search of its own for the pair, and gives the lower of its two results. MP2 and CCSD(T) weren't run on that search's states. Since r²SCAN doesn't keep Tc's d⁵s², every method, with MP2 and CCSD(T), was also run under about 15 eV from the free atoms' Hartree–Fock orbitals, with Tc in that state and any spins opposed, and gives its lowest result. The turning point of a head-on collision with that energy in the centre-of-mass frame, by interpolating each method's energies. MP2 and CCSD(T) freeze the inner shells of heavy pairs. Hartree–Fock has no correlation, so it's also tallied apart. Pairs of noble gases missed our check against 26 curves of 14 pairs, which were fitted to the scattering of fast beams between 1954 and 1974, and mostly come from one review (Leonas, Sov. Phys. Usp. 15, 266 (1973)). At the middles of those curves, from 0.4 to 78 eV, r²SCAN's closest approach is off by a mean 5.4% (the mark was 5%, the signed mean is +3.7% and the worst 13%), CCSD(T)'s by 5.4% and the ZBL formula's by 9.7%. In its changes between pairs, of a mean 0.61 Å, r²SCAN is off by 21% (the mark was a third), with the right sign in 219 of the 222 over 0.1 Å. Other pairs are unchecked."}], "members": [{"member": "H", "r²SCAN": -10.8, "LDA": -11.0, "PBE0": -10.8, "ωB97M-V": -10.8, "Hartree–Fock": -10.6, "MP2": -11.0, "CCSD(T)": -11.0}, {"member": "He", "r²SCAN": -9.4, "LDA": -9.7, "PBE0": -9.4, "ωB97M-V": -9.3, "Hartree–Fock": -9.0, "MP2": -9.7, "CCSD(T)": -9.5}, {"member": "Li", "r²SCAN": -8.2, "LDA": -8.6, "PBE0": -8.1, "ωB97M-V": -8.0, "Hartree–Fock": -7.3, "MP2": -8.4, "CCSD(T)": -8.1}, {"member": "Be", "r²SCAN": -7.8, "LDA": -8.2, "PBE0": -7.6, "ωB97M-V": -7.5, "Hartree–Fock": -6.8, "MP2": -7.9, "CCSD(T)": -7.5}, {"member": "B", "r²SCAN": -9.5, "LDA": -10.0, "PBE0": -9.4, "ωB97M-V": -9.3, "Hartree–Fock": -8.6, "MP2": -9.5, "CCSD(T)": -9.2}, {"member": "C", "r²SCAN": -11.2, "LDA": -11.6, "PBE0": -11.1, "ωB97M-V": -11.0, "Hartree–Fock": -10.5, "MP2": -11.3, "CCSD(T)": -11.0}, {"member": "N", "r²SCAN": -12.4, "LDA": -12.9, "PBE0": -12.4, "ωB97M-V": -12.3, "Hartree–Fock": -11.7, "MP2": -12.6, "CCSD(T)": -12.4}, {"member": "O", "r²SCAN": -13.3, "LDA": -13.7, "PBE0": -13.3, "ωB97M-V": -13.2, "Hartree–Fock": -12.7, "MP2": -13.6, "CCSD(T)": -13.3}, {"member": "F", "r²SCAN": -12.6, "LDA": -13.0, "PBE0": -12.5, "ωB97M-V": -12.3, "Hartree–Fock": -12.0, "MP2": -12.9, "CCSD(T)": -12.5}, {"member": "Ne", "r²SCAN": -9.2, "LDA": -9.6, "PBE0": -9.1, "ωB97M-V": -9.0, "Hartree–Fock": -8.8, "MP2": -9.3, "CCSD(T)": -9.2}, {"member": "Na", "r²SCAN": -6.8, "LDA": -7.3, "PBE0": -6.7, "ωB97M-V": -6.6, "Hartree–Fock": -6.0, "MP2": -6.9, "CCSD(T)": -6.7}, {"member": "Mg", "r²SCAN": -4.7, "LDA": -5.1, "PBE0": -4.5, "ωB97M-V": -4.3, "Hartree–Fock": -3.9, "MP2": -4.7, "CCSD(T)": -4.5}, {"member": "Si", "r²SCAN": -5.0, "LDA": -5.4, "PBE0": -4.8, "ωB97M-V": -4.7, "Hartree–Fock": -3.9, "MP2": -4.8, "CCSD(T)": -4.6}, {"member": "P", "r²SCAN": -5.7, "LDA": -6.2, "PBE0": -5.6, "ωB97M-V": -5.4, "Hartree–Fock": -4.6, "MP2": -5.7, "CCSD(T)": -5.3}, {"member": "S", "r²SCAN": -6.4, "LDA": -6.9, "PBE0": -6.2, "ωB97M-V": -6.1, "Hartree–Fock": -5.3, "MP2": -6.6, "CCSD(T)": -6.1}, {"member": "Cl", "r²SCAN": -6.1, "LDA": -6.7, "PBE0": -6.0, "ωB97M-V": -5.8, "Hartree–Fock": -5.0, "MP2": -6.4, "CCSD(T)": -5.9}, {"member": "Ar", "r²SCAN": -4.7, "LDA": -5.3, "PBE0": -4.5, "ωB97M-V": -4.3, "Hartree–Fock": -3.3, "MP2": -5.0, "CCSD(T)": -4.4}, {"member": "K", "r²SCAN": -5.3, "LDA": -5.8, "PBE0": -5.0, "ωB97M-V": -4.8, "Hartree–Fock": -3.3, "MP2": -5.7, "CCSD(T)": -4.9}, {"member": "Ca", "r²SCAN": -6.6, "LDA": -7.1, "PBE0": -6.2, "ωB97M-V": -6.0, "Hartree–Fock": -4.6, "MP2": -6.9, "CCSD(T)": -6.0}, {"member": "Sc", "r²SCAN": -8.4, "LDA": -8.9, "PBE0": -8.1, "ωB97M-V": -7.9, "Hartree–Fock": -6.5, "MP2": -9.0, "CCSD(T)": -8.0}, {"member": "Ti", "r²SCAN": -10.0, "LDA": -10.5, "PBE0": -9.7, "ωB97M-V": -9.5, "Hartree–Fock": -8.1}, {"member": "V", "r²SCAN": -11.3, "LDA": -11.9, "PBE0": -11.1, "ωB97M-V": -11.0, "Hartree–Fock": -9.4, "MP2": -12.3, "CCSD(T)": -11.2}, {"member": "Cr", "r²SCAN": -12.2, "LDA": -12.8, "PBE0": -12.0, "ωB97M-V": -11.9, "Hartree–Fock": -10.3, "MP2": -13.2, "CCSD(T)": -12.1}, {"member": "Mn", "r²SCAN": -13.2, "LDA": -13.8, "PBE0": -12.9, "ωB97M-V": -12.8, "Hartree–Fock": -11.1, "MP2": -13.7, "CCSD(T)": -12.8}, {"member": "Fe", "r²SCAN": -13.9, "LDA": -14.4, "PBE0": -13.7, "ωB97M-V": -13.5, "Hartree–Fock": -12.3, "MP2": -14.4, "CCSD(T)": -13.6}, {"member": "Co", "r²SCAN": -13.9, "LDA": -14.4, "PBE0": -13.7, "ωB97M-V": -13.6, "Hartree–Fock": -12.6, "MP2": -14.3, "CCSD(T)": -13.8}, {"member": "Ni", "r²SCAN": -13.3, "LDA": -13.7, "PBE0": -13.2, "ωB97M-V": -13.1, "Hartree–Fock": -12.4, "MP2": -13.6, "CCSD(T)": -13.3}, {"member": "Cu", "r²SCAN": -12.1, "LDA": -12.3, "PBE0": -11.9, "ωB97M-V": -11.8, "Hartree–Fock": -11.6, "MP2": -12.1, "CCSD(T)": -12.0}, {"member": "Zn", "r²SCAN": -10.1, "LDA": -10.4, "PBE0": -10.0, "ωB97M-V": -9.8, "Hartree–Fock": -9.6, "MP2": -10.3, "CCSD(T)": -10.0}, {"member": "Ga", "r²SCAN": -9.2, "LDA": -9.6, "PBE0": -9.1, "ωB97M-V": -9.0, "Hartree–Fock": -8.5, "MP2": -9.3, "CCSD(T)": -9.1}, {"member": "Ge", "r²SCAN": -8.7, "LDA": -9.1, "PBE0": -8.6, "ωB97M-V": -8.5, "Hartree–Fock": -8.0, "MP2": -8.8, "CCSD(T)": -8.6}, {"member": "As", "r²SCAN": -8.2, "LDA": -8.6, "PBE0": -8.1, "ωB97M-V": -8.0, "Hartree–Fock": -7.4, "MP2": -8.4, "CCSD(T)": -8.1}, {"member": "Se", "r²SCAN": -7.8, "LDA": -8.2, "PBE0": -7.7, "ωB97M-V": -7.5, "Hartree–Fock": -6.9, "MP2": -7.6, "CCSD(T)": -7.4}, {"member": "Br", "r²SCAN": -6.7, "LDA": -7.2, "PBE0": -6.6, "ωB97M-V": -6.5, "Hartree–Fock": -5.8, "MP2": -6.7, "CCSD(T)": -6.5}, {"member": "Kr", "r²SCAN": -5.0, "LDA": -5.5, "PBE0": -4.9, "ωB97M-V": -4.6, "Hartree–Fock": -3.9, "MP2": -5.1, "CCSD(T)": -4.7}, {"member": "Rb", "r²SCAN": -5.0, "LDA": -5.5, "PBE0": -4.8, "ωB97M-V": -4.6, "Hartree–Fock": -3.6, "MP2": -5.2, "CCSD(T)": -4.6}, {"member": "Sr", "r²SCAN": -5.6, "LDA": -6.0, "PBE0": -5.3, "ωB97M-V": -5.1, "Hartree–Fock": -4.1, "MP2": -5.8, "CCSD(T)": -5.1}, {"member": "Y", "r²SCAN": -6.8, "LDA": -7.2, "PBE0": -6.6, "ωB97M-V": -6.4, "Hartree–Fock": -5.4, "MP2": -7.2, "CCSD(T)": -6.4}, {"member": "Zr", "r²SCAN": -7.9, "LDA": -8.4, "PBE0": -7.8, "ωB97M-V": -7.6, "Hartree–Fock": -6.6}, {"member": "Nb", "r²SCAN": -9.0, "LDA": -9.4, "PBE0": -8.8, "ωB97M-V": -8.7, "Hartree–Fock": -7.6}, {"member": "Mo", "r²SCAN": -9.7, "LDA": -10.2, "PBE0": -9.6, "ωB97M-V": -9.5, "Hartree–Fock": -8.3, "MP2": -10.3, "CCSD(T)": -9.6}, {"member": "Tc", "r²SCAN": -10.7, "LDA": -11.2, "PBE0": -10.6, "ωB97M-V": -10.5, "Hartree–Fock": -9.4, "MP2": -11.3, "CCSD(T)": -10.6}, {"member": "Ru", "r²SCAN": -11.1, "LDA": -11.5, "PBE0": -11.0, "ωB97M-V": -10.9, "Hartree–Fock": -10.1, "MP2": -11.4, "CCSD(T)": -10.9}, {"member": "Rh", "r²SCAN": -10.9, "LDA": -11.3, "PBE0": -10.8, "ωB97M-V": -10.7, "Hartree–Fock": -10.1, "MP2": -11.2, "CCSD(T)": -10.8}, {"member": "Pd", "r²SCAN": -9.9, "LDA": -10.2, "PBE0": -9.8, "ωB97M-V": -9.6, "Hartree–Fock": -9.4, "MP2": -10.1, "CCSD(T)": -9.8}, {"member": "Ag", "r²SCAN": -8.4, "LDA": -8.7, "PBE0": -8.2, "ωB97M-V": -8.1, "Hartree–Fock": -7.8, "MP2": -8.6, "CCSD(T)": -8.2}, {"member": "Cd", "r²SCAN": -6.6, "LDA": -6.9, "PBE0": -6.5, "ωB97M-V": -6.3, "Hartree–Fock": -6.0, "MP2": -6.7, "CCSD(T)": -6.4}, {"member": "In", "r²SCAN": -5.6, "LDA": -6.0, "PBE0": -5.5, "ωB97M-V": -5.3, "Hartree–Fock": -4.9, "MP2": -5.7, "CCSD(T)": -5.4}, {"member": "Sn", "r²SCAN": -4.9, "LDA": -5.4, "PBE0": -4.8, "ωB97M-V": -4.7, "Hartree–Fock": -4.0, "MP2": -5.0, "CCSD(T)": -4.7}, {"member": "Sb", "r²SCAN": -4.4, "LDA": -4.9, "PBE0": -4.3, "ωB97M-V": -4.1, "Hartree–Fock": -3.4, "MP2": -4.4, "CCSD(T)": -4.1}, {"member": "Te", "r²SCAN": -4.1, "LDA": -4.6, "PBE0": -4.0, "ωB97M-V": -3.8, "Hartree–Fock": -3.0, "MP2": -4.3, "CCSD(T)": -3.9}, {"member": "I", "r²SCAN": -3.4, "LDA": -4.0, "PBE0": -3.3, "ωB97M-V": -3.1, "Hartree–Fock": -2.2, "MP2": -3.1, "CCSD(T)": -2.8}, {"member": "Xe", "r²SCAN": -2.0, "LDA": -2.6, "PBE0": -1.9, "ωB97M-V": -1.7, "Hartree–Fock": -0.7, "MP2": -1.9, "CCSD(T)": -1.5}, {"member": "Cs", "r²SCAN": -2.4, "LDA": -3.0, "PBE0": -2.2, "ωB97M-V": -1.9, "Hartree–Fock": -0.7, "MP2": -2.3, "CCSD(T)": -1.8}, {"member": "Ba", "r²SCAN": -3.5, "LDA": -4.0, "PBE0": -3.2, "ωB97M-V": -3.0, "Hartree–Fock": -1.8, "MP2": -3.4, "CCSD(T)": -2.8}, {"member": "La", "r²SCAN": -5.3, "LDA": -5.9, "PBE0": -5.0, "ωB97M-V": -4.9, "Hartree–Fock": -3.3, "MP2": -5.3, "CCSD(T)": -4.5}, {"member": "Lu", "r²SCAN": -11.7, "LDA": -12.0, "PBE0": -11.4, "ωB97M-V": -11.2, "Hartree–Fock": -10.4, "MP2": -12.2, "CCSD(T)": -11.4}, {"member": "Hf", "r²SCAN": -11.9, "LDA": -12.2, "PBE0": -11.7, "ωB97M-V": -11.5, "Hartree–Fock": -10.7}, {"member": "Ta", "r²SCAN": -12.2, "LDA": -12.6, "PBE0": -12.1, "ωB97M-V": -11.9, "Hartree–Fock": -11.1}, {"member": "W", "r²SCAN": -12.4, "LDA": -12.9, "PBE0": -12.3, "ωB97M-V": -12.2, "Hartree–Fock": -11.2}, {"member": "Re", "r²SCAN": -12.8, "LDA": -13.2, "PBE0": -12.6, "ωB97M-V": -12.5, "Hartree–Fock": -11.6, "MP2": -12.9, "CCSD(T)": -12.4}, {"member": "Os", "r²SCAN": -12.9, "LDA": -13.3, "PBE0": -12.8, "ωB97M-V": -12.7, "Hartree–Fock": -12.0, "MP2": -13.1, "CCSD(T)": -12.7}, {"member": "Ir", "r²SCAN": -12.6, "LDA": -13.0, "PBE0": -12.5, "ωB97M-V": -12.4, "Hartree–Fock": -11.9, "MP2": -12.8, "CCSD(T)": -12.4}, {"member": "Pt", "r²SCAN": -11.7, "LDA": -12.1, "PBE0": -11.6, "ωB97M-V": -11.5, "Hartree–Fock": -11.1, "MP2": -11.9, "CCSD(T)": -11.6}, {"member": "Au", "r²SCAN": -10.3, "LDA": -10.6, "PBE0": -10.2, "ωB97M-V": -10.0, "Hartree–Fock": -9.7, "MP2": -10.4, "CCSD(T)": -10.1}, {"member": "Hg", "r²SCAN": -8.4, "LDA": -8.7, "PBE0": -8.3, "ωB97M-V": -8.2, "Hartree–Fock": -7.9, "MP2": -8.5, "CCSD(T)": -8.2}, {"member": "Tl", "r²SCAN": -7.3, "LDA": -7.7, "PBE0": -7.2, "ωB97M-V": -7.1, "Hartree–Fock": -6.7, "MP2": -7.4, "CCSD(T)": -7.1}, {"member": "Pb", "r²SCAN": -6.4, "LDA": -6.9, "PBE0": -6.4, "ωB97M-V": -6.3, "Hartree–Fock": -5.6, "MP2": -6.6, "CCSD(T)": -6.3}, {"member": "Bi", "r²SCAN": -5.7, "LDA": -6.2, "PBE0": -5.7, "ωB97M-V": -5.5, "Hartree–Fock": -4.8, "MP2": -5.8, "CCSD(T)": -5.5}], "agreement": {"margin": 0.5, "all methods but Hartree–Fock": {"on_each_member's_sign": {"agree": 69, "disagree": 0}, "on_each_pair's_order": {"agree": 2069, "disagree": 0, "too_close_to_tell": 277}}, "all methods": {"on_each_member's_sign": {"agree": 69, "disagree": 0}, "on_each_pair's_order": {"agree": 2015, "disagree": 21, "too_close_to_tell": 310}}, "LDA against r²SCAN": {"on_each_member's_sign": {"agree": 69, "disagree": 0}, "on_each_pair's_order": {"agree": 2116, "disagree": 0, "too_close_to_tell": 230}, "mean_difference": -0.442, "mean_absolute_difference_as_percent_of_the_mean_size": 5.1, "mean_absolute_difference_in_changes_between_members_as_percent_of_their_mean_size": 2.9}, "PBE0 against r²SCAN": {"on_each_member's_sign": {"agree": 69, "disagree": 0}, "on_each_pair's_order": {"agree": 2110, "disagree": 0, "too_close_to_tell": 236}, "mean_difference": 0.143, "mean_absolute_difference_as_percent_of_the_mean_size": 1.7, "mean_absolute_difference_in_changes_between_members_as_percent_of_their_mean_size": 2.4}, "ωB97M-V against r²SCAN": {"on_each_member's_sign": {"agree": 69, "disagree": 0}, "on_each_pair's_order": {"agree": 2105, "disagree": 0, "too_close_to_tell": 241}, "mean_difference": 0.29, "mean_absolute_difference_as_percent_of_the_mean_size": 3.4, "mean_absolute_difference_in_changes_between_members_as_percent_of_their_mean_size": 3.4}, "MP2 against r²SCAN": {"on_each_member's_sign": {"agree": 63, "disagree": 0}, "on_each_pair's_order": {"agree": 1761, "disagree": 0, "too_close_to_tell": 192}, "mean_difference": -0.202, "mean_absolute_difference_as_percent_of_the_mean_size": 2.8, "mean_absolute_difference_in_changes_between_members_as_percent_of_their_mean_size": 6.7}, "CCSD(T) against r²SCAN": {"on_each_member's_sign": {"agree": 63, "disagree": 0}, "on_each_pair's_order": {"agree": 1757, "disagree": 0, "too_close_to_tell": 196}, "mean_difference": 0.237, "mean_absolute_difference_as_percent_of_the_mean_size": 2.9, "mean_absolute_difference_in_changes_between_members_as_percent_of_their_mean_size": 5.5}, "Hartree–Fock against r²SCAN": {"on_each_member's_sign": {"agree": 69, "disagree": 0}, "on_each_pair's_order": {"agree": 2048, "disagree": 7, "too_close_to_tell": 291}, "mean_difference": 1.07, "mean_absolute_difference_as_percent_of_the_mean_size": 12.4, "mean_absolute_difference_in_changes_between_members_as_percent_of_their_mean_size": 14.2}}}, {"quantity": "the closest approach at 1000 eV, in Å", "methods_and_checks": [{"for": ["H", "He", "Li", "Be", "B", "C", "N", "O", "F", "Ne", "Na", "Mg", "Si", "P", "S", "Cl", "Ar", "K", "Ca", "Sc", "Ti", "V", "Cr", "Mn", "Fe", "Co", "Ni", "Cu", "Zn", "Ga", "Ge", "As", "Se", "Br", "Kr", "Rb", "Sr", "Y", "Zr", "Nb", "Mo", "Ru", "Rh", "Pd", "Ag", "Cd", "In", "Sn", "Sb", "Te", "I", "Xe", "Cs", "Ba", "La", "Lu", "Hf", "Ta", "W", "Re", "Os", "Ir", "Pt", "Au", "Hg", "Tl", "Pb", "Bi"], "about": "All-electron calculations in PySCF, spin-unrestricted, with scalar relativity (spin-free X2C), Gaussian nuclei, density fitting and no spin–orbit coupling. The basis is Dyall's uncontracted all-electron triple-zeta one, to which we added even-tempered diffuse functions, and d and f functions in its gaps. It has no counterpoise correction. Of the functionals, r²SCAN is the main one, and only ωB97M-V has a term for dispersion. At each distance r²SCAN searched the spins and the numbers of filled σ, π, δ and φ orbitals, in the like double-zeta basis, with real orbitals and the symmetry C2v. It moved one electron at a time, tried the neighbouring distances' configurations and orbitals, and tried opposite spins on the two atoms. The other methods ranked up to twelve of its configurations within 2 eV of its lowest, in that basis. Its own lowest few and each of theirs were then run in the triple-zeta basis, where each method gives its lowest. They all start from r²SCAN's orbitals, so they can miss a state that it puts higher or lacks, as where Hartree–Fock would part the two spins further, or slide into another of the same symmetry. No solution's stability was tested, so one may be a saddle point, and too high. For each free atom, up to eight within 2 eV were run in every method. A d-block atom was also run from every high-spin filling of its s and d orbitals, and of their hybrids. Under about 100 eV, Hartree–Fock then made a like search of its own for the pair, and gives the lower of its two results. MP2 and CCSD(T) weren't run on that search's states. The turning point of a head-on collision with that energy in the centre-of-mass frame, by interpolating each method's energies. MP2 and CCSD(T) freeze the inner shells of heavy pairs. Hartree–Fock has no correlation, so it's also tallied apart. Pairs of noble gases missed our check against 26 curves of 14 pairs, which were fitted to the scattering of fast beams between 1954 and 1974, and mostly come from one review (Leonas, Sov. Phys. Usp. 15, 266 (1973)). At the middles of those curves, from 0.4 to 78 eV, r²SCAN's closest approach is off by a mean 5.4% (the mark was 5%, the signed mean is +3.7% and the worst 13%), CCSD(T)'s by 5.4% and the ZBL formula's by 9.7%. In its changes between pairs, of a mean 0.61 Å, r²SCAN is off by 21% (the mark was a third), with the right sign in 219 of the 222 over 0.1 Å. Other pairs are unchecked."}, {"for": ["Tc"], "about": "All-electron calculations in PySCF, spin-unrestricted, with scalar relativity (spin-free X2C), Gaussian nuclei, density fitting and no spin–orbit coupling. The basis is Dyall's uncontracted all-electron triple-zeta one, to which we added even-tempered diffuse functions, and d and f functions in its gaps. It has no counterpoise correction. Of the functionals, r²SCAN is the main one, and only ωB97M-V has a term for dispersion. At each distance r²SCAN searched the spins and the numbers of filled σ, π, δ and φ orbitals, in the like double-zeta basis, with real orbitals and the symmetry C2v. It moved one electron at a time, tried the neighbouring distances' configurations and orbitals, and tried opposite spins on the two atoms. The other methods ranked up to twelve of its configurations within 2 eV of its lowest, in that basis. Its own lowest few and each of theirs were then run in the triple-zeta basis, where each method gives its lowest. They all start from r²SCAN's orbitals, so they can miss a state that it puts higher or lacks, as where Hartree–Fock would part the two spins further, or slide into another of the same symmetry. No solution's stability was tested, so one may be a saddle point, and too high. For each free atom, up to eight within 2 eV were run in every method. A d-block atom was also run from every high-spin filling of its s and d orbitals, and of their hybrids. Under about 100 eV, Hartree–Fock then made a like search of its own for the pair, and gives the lower of its two results. MP2 and CCSD(T) weren't run on that search's states. Since r²SCAN doesn't keep Tc's d⁵s², every method, with MP2 and CCSD(T), was also run under about 15 eV from the free atoms' Hartree–Fock orbitals, with Tc in that state and any spins opposed, and gives its lowest result. The turning point of a head-on collision with that energy in the centre-of-mass frame, by interpolating each method's energies. MP2 and CCSD(T) freeze the inner shells of heavy pairs. Hartree–Fock has no correlation, so it's also tallied apart. Pairs of noble gases missed our check against 26 curves of 14 pairs, which were fitted to the scattering of fast beams between 1954 and 1974, and mostly come from one review (Leonas, Sov. Phys. Usp. 15, 266 (1973)). At the middles of those curves, from 0.4 to 78 eV, r²SCAN's closest approach is off by a mean 5.4% (the mark was 5%, the signed mean is +3.7% and the worst 13%), CCSD(T)'s by 5.4% and the ZBL formula's by 9.7%. In its changes between pairs, of a mean 0.61 Å, r²SCAN is off by 21% (the mark was a third), with the right sign in 219 of the 222 over 0.1 Å. Other pairs are unchecked."}], "members": [{"member": "H", "r²SCAN": 0.221, "LDA": 0.221, "PBE0": 0.221, "ωB97M-V": 0.221, "Hartree–Fock": 0.22, "MP2": 0.221, "CCSD(T)": 0.22}, {"member": "He", "r²SCAN": 0.294, "LDA": 0.294, "PBE0": 0.294, "ωB97M-V": 0.294, "Hartree–Fock": 0.294, "MP2": 0.294, "CCSD(T)": 0.294}, {"member": "Li", "r²SCAN": 0.344, "LDA": 0.344, "PBE0": 0.344, "ωB97M-V": 0.344, "Hartree–Fock": 0.344, "MP2": 0.344, "CCSD(T)": 0.343}, {"member": "Be", "r²SCAN": 0.381, "LDA": 0.381, "PBE0": 0.381, "ωB97M-V": 0.382, "Hartree–Fock": 0.381, "MP2": 0.381, "CCSD(T)": 0.381}, {"member": "B", "r²SCAN": 0.41, "LDA": 0.409, "PBE0": 0.41, "ωB97M-V": 0.41, "Hartree–Fock": 0.41, "MP2": 0.41, "CCSD(T)": 0.41}, {"member": "C", "r²SCAN": 0.433, "LDA": 0.433, "PBE0": 0.433, "ωB97M-V": 0.433, "Hartree–Fock": 0.434, "MP2": 0.433, "CCSD(T)": 0.433}, {"member": "N", "r²SCAN": 0.453, "LDA": 0.453, "PBE0": 0.453, "ωB97M-V": 0.454, "Hartree–Fock": 0.454, "MP2": 0.453, "CCSD(T)": 0.453}, {"member": "O", "r²SCAN": 0.471, "LDA": 0.47, "PBE0": 0.471, "ωB97M-V": 0.471, "Hartree–Fock": 0.471, "MP2": 0.471, "CCSD(T)": 0.471}, {"member": "F", "r²SCAN": 0.488, "LDA": 0.487, "PBE0": 0.488, "ωB97M-V": 0.488, "Hartree–Fock": 0.488, "MP2": 0.488, "CCSD(T)": 0.488}, {"member": "Ne", "r²SCAN": 0.505, "LDA": 0.504, "PBE0": 0.505, "ωB97M-V": 0.505, "Hartree–Fock": 0.505, "MP2": 0.505, "CCSD(T)": 0.505}, {"member": "Na", "r²SCAN": 0.52, "LDA": 0.519, "PBE0": 0.52, "ωB97M-V": 0.52, "Hartree–Fock": 0.52, "MP2": 0.519, "CCSD(T)": 0.519}, {"member": "Mg", "r²SCAN": 0.533, "LDA": 0.532, "PBE0": 0.533, "ωB97M-V": 0.534, "Hartree–Fock": 0.534, "MP2": 0.533, "CCSD(T)": 0.533}, {"member": "Si", "r²SCAN": 0.556, "LDA": 0.555, "PBE0": 0.556, "ωB97M-V": 0.556, "Hartree–Fock": 0.556, "MP2": 0.556, "CCSD(T)": 0.556}, {"member": "P", "r²SCAN": 0.565, "LDA": 0.564, "PBE0": 0.565, "ωB97M-V": 0.566, "Hartree–Fock": 0.566, "MP2": 0.566, "CCSD(T)": 0.566}, {"member": "S", "r²SCAN": 0.573, "LDA": 0.572, "PBE0": 0.573, "ωB97M-V": 0.574, "Hartree–Fock": 0.574, "MP2": 0.573, "CCSD(T)": 0.574}, {"member": "Cl", "r²SCAN": 0.581, "LDA": 0.58, "PBE0": 0.581, "ωB97M-V": 0.581, "Hartree–Fock": 0.581, "MP2": 0.58, "CCSD(T)": 0.581}, {"member": "Ar", "r²SCAN": 0.589, "LDA": 0.588, "PBE0": 0.589, "ωB97M-V": 0.589, "Hartree–Fock": 0.589, "MP2": 0.588, "CCSD(T)": 0.589}, {"member": "K", "r²SCAN": 0.595, "LDA": 0.594, "PBE0": 0.595, "ωB97M-V": 0.596, "Hartree–Fock": 0.596, "MP2": 0.595, "CCSD(T)": 0.595}, {"member": "Ca", "r²SCAN": 0.601, "LDA": 0.6, "PBE0": 0.601, "ωB97M-V": 0.602, "Hartree–Fock": 0.602, "MP2": 0.601, "CCSD(T)": 0.601}, {"member": "Sc", "r²SCAN": 0.606, "LDA": 0.605, "PBE0": 0.606, "ωB97M-V": 0.607, "Hartree–Fock": 0.607, "MP2": 0.606, "CCSD(T)": 0.606}, {"member": "Ti", "r²SCAN": 0.611, "LDA": 0.61, "PBE0": 0.611, "ωB97M-V": 0.611, "Hartree–Fock": 0.612}, {"member": "V", "r²SCAN": 0.616, "LDA": 0.614, "PBE0": 0.616, "ωB97M-V": 0.616, "Hartree–Fock": 0.616, "MP2": 0.615, "CCSD(T)": 0.615}, {"member": "Cr", "r²SCAN": 0.62, "LDA": 0.619, "PBE0": 0.62, "ωB97M-V": 0.62, "Hartree–Fock": 0.621, "MP2": 0.619, "CCSD(T)": 0.62}, {"member": "Mn", "r²SCAN": 0.624, "LDA": 0.623, "PBE0": 0.624, "ωB97M-V": 0.625, "Hartree–Fock": 0.625}, {"member": "Fe", "r²SCAN": 0.629, "LDA": 0.628, "PBE0": 0.629, "ωB97M-V": 0.629, "Hartree–Fock": 0.63}, {"member": "Co", "r²SCAN": 0.633, "LDA": 0.633, "PBE0": 0.633, "ωB97M-V": 0.634, "Hartree–Fock": 0.634}, {"member": "Ni", "r²SCAN": 0.638, "LDA": 0.638, "PBE0": 0.638, "ωB97M-V": 0.639, "Hartree–Fock": 0.639}, {"member": "Cu", "r²SCAN": 0.644, "LDA": 0.643, "PBE0": 0.644, "ωB97M-V": 0.644, "Hartree–Fock": 0.644}, {"member": "Zn", "r²SCAN": 0.65, "LDA": 0.649, "PBE0": 0.65, "ωB97M-V": 0.65, "Hartree–Fock": 0.65}, {"member": "Ga", "r²SCAN": 0.655, "LDA": 0.654, "PBE0": 0.655, "ωB97M-V": 0.655, "Hartree–Fock": 0.655}, {"member": "Ge", "r²SCAN": 0.66, "LDA": 0.659, "PBE0": 0.66, "ωB97M-V": 0.66, "Hartree–Fock": 0.66}, {"member": "As", "r²SCAN": 0.664, "LDA": 0.664, "PBE0": 0.665, "ωB97M-V": 0.665, "Hartree–Fock": 0.665, "MP2": 0.664, "CCSD(T)": 0.664}, {"member": "Se", "r²SCAN": 0.669, "LDA": 0.668, "PBE0": 0.669, "ωB97M-V": 0.669, "Hartree–Fock": 0.669, "MP2": 0.669, "CCSD(T)": 0.669}, {"member": "Br", "r²SCAN": 0.673, "LDA": 0.672, "PBE0": 0.673, "ωB97M-V": 0.673, "Hartree–Fock": 0.674, "MP2": 0.673, "CCSD(T)": 0.673}, {"member": "Kr", "r²SCAN": 0.678, "LDA": 0.678, "PBE0": 0.678, "ωB97M-V": 0.679, "Hartree–Fock": 0.679, "MP2": 0.678, "CCSD(T)": 0.679}, {"member": "Rb", "r²SCAN": 0.683, "LDA": 0.682, "PBE0": 0.683, "ωB97M-V": 0.683, "Hartree–Fock": 0.683, "MP2": 0.683, "CCSD(T)": 0.683}, {"member": "Sr", "r²SCAN": 0.687, "LDA": 0.686, "PBE0": 0.687, "ωB97M-V": 0.687, "Hartree–Fock": 0.687, "MP2": 0.686, "CCSD(T)": 0.687}, {"member": "Y", "r²SCAN": 0.69, "LDA": 0.689, "PBE0": 0.69, "ωB97M-V": 0.69, "Hartree–Fock": 0.69, "MP2": 0.689, "CCSD(T)": 0.69}, {"member": "Zr", "r²SCAN": 0.693, "LDA": 0.692, "PBE0": 0.693, "ωB97M-V": 0.693, "Hartree–Fock": 0.693}, {"member": "Nb", "r²SCAN": 0.696, "LDA": 0.695, "PBE0": 0.696, "ωB97M-V": 0.696, "Hartree–Fock": 0.696}, {"member": "Mo", "r²SCAN": 0.699, "LDA": 0.698, "PBE0": 0.699, "ωB97M-V": 0.699, "Hartree–Fock": 0.7, "MP2": 0.698, "CCSD(T)": 0.699}, {"member": "Tc", "r²SCAN": 0.702, "LDA": 0.7, "PBE0": 0.702, "ωB97M-V": 0.702, "Hartree–Fock": 0.702, "MP2": 0.701, "CCSD(T)": 0.701}, {"member": "Ru", "r²SCAN": 0.705, "LDA": 0.704, "PBE0": 0.705, "ωB97M-V": 0.705, "Hartree–Fock": 0.706}, {"member": "Rh", "r²SCAN": 0.709, "LDA": 0.708, "PBE0": 0.709, "ωB97M-V": 0.709, "Hartree–Fock": 0.709}, {"member": "Pd", "r²SCAN": 0.713, "LDA": 0.712, "PBE0": 0.713, "ωB97M-V": 0.714, "Hartree–Fock": 0.714}, {"member": "Ag", "r²SCAN": 0.718, "LDA": 0.717, "PBE0": 0.718, "ωB97M-V": 0.719, "Hartree–Fock": 0.719}, {"member": "Cd", "r²SCAN": 0.723, "LDA": 0.722, "PBE0": 0.723, "ωB97M-V": 0.724, "Hartree–Fock": 0.724}, {"member": "In", "r²SCAN": 0.727, "LDA": 0.726, "PBE0": 0.727, "ωB97M-V": 0.728, "Hartree–Fock": 0.728}, {"member": "Sn", "r²SCAN": 0.731, "LDA": 0.73, "PBE0": 0.731, "ωB97M-V": 0.731, "Hartree–Fock": 0.732}, {"member": "Sb", "r²SCAN": 0.734, "LDA": 0.733, "PBE0": 0.734, "ωB97M-V": 0.735, "Hartree–Fock": 0.736}, {"member": "Te", "r²SCAN": 0.737, "LDA": 0.736, "PBE0": 0.737, "ωB97M-V": 0.737, "Hartree–Fock": 0.738, "MP2": 0.737, "CCSD(T)": 0.737}, {"member": "I", "r²SCAN": 0.739, "LDA": 0.738, "PBE0": 0.74, "ωB97M-V": 0.74, "Hartree–Fock": 0.741}, {"member": "Xe", "r²SCAN": 0.742, "LDA": 0.741, "PBE0": 0.743, "ωB97M-V": 0.743, "Hartree–Fock": 0.744}, {"member": "Cs", "r²SCAN": 0.744, "LDA": 0.743, "PBE0": 0.744, "ωB97M-V": 0.745, "Hartree–Fock": 0.746, "MP2": 0.745, "CCSD(T)": 0.746}, {"member": "Ba", "r²SCAN": 0.745, "LDA": 0.744, "PBE0": 0.745, "ωB97M-V": 0.746, "Hartree–Fock": 0.748, "MP2": 0.746, "CCSD(T)": 0.747}, {"member": "La", "r²SCAN": 0.745, "LDA": 0.743, "PBE0": 0.745, "ωB97M-V": 0.745, "Hartree–Fock": 0.748, "MP2": 0.745, "CCSD(T)": 0.746}, {"member": "Lu", "r²SCAN": 0.745, "LDA": 0.744, "PBE0": 0.745, "ωB97M-V": 0.745, "Hartree–Fock": 0.744}, {"member": "Hf", "r²SCAN": 0.746, "LDA": 0.745, "PBE0": 0.746, "ωB97M-V": 0.746, "Hartree–Fock": 0.746}, {"member": "Ta", "r²SCAN": 0.747, "LDA": 0.747, "PBE0": 0.747, "ωB97M-V": 0.748, "Hartree–Fock": 0.747}, {"member": "W", "r²SCAN": 0.749, "LDA": 0.748, "PBE0": 0.749, "ωB97M-V": 0.749, "Hartree–Fock": 0.749}, {"member": "Re", "r²SCAN": 0.751, "LDA": 0.75, "PBE0": 0.751, "ωB97M-V": 0.751, "Hartree–Fock": 0.751}, {"member": "Os", "r²SCAN": 0.753, "LDA": 0.752, "PBE0": 0.753, "ωB97M-V": 0.754, "Hartree–Fock": 0.754}, {"member": "Ir", "r²SCAN": 0.756, "LDA": 0.755, "PBE0": 0.756, "ωB97M-V": 0.757, "Hartree–Fock": 0.756}, {"member": "Pt", "r²SCAN": 0.76, "LDA": 0.759, "PBE0": 0.76, "ωB97M-V": 0.76, "Hartree–Fock": 0.76}, {"member": "Au", "r²SCAN": 0.764, "LDA": 0.763, "PBE0": 0.764, "ωB97M-V": 0.765, "Hartree–Fock": 0.764}, {"member": "Hg", "r²SCAN": 0.769, "LDA": 0.768, "PBE0": 0.769, "ωB97M-V": 0.769, "Hartree–Fock": 0.769}, {"member": "Tl", "r²SCAN": 0.773, "LDA": 0.772, "PBE0": 0.773, "ωB97M-V": 0.773, "Hartree–Fock": 0.773}, {"member": "Pb", "r²SCAN": 0.777, "LDA": 0.776, "PBE0": 0.776, "ωB97M-V": 0.777, "Hartree–Fock": 0.777}, {"member": "Bi", "r²SCAN": 0.78, "LDA": 0.779, "PBE0": 0.78, "ωB97M-V": 0.78, "Hartree–Fock": 0.781}], "agreement": {"margin": 0.005, "all methods but Hartree–Fock": {"on_each_member's_sign": {"agree": 69, "disagree": 0}, "on_each_pair's_order": {"agree": 2264, "disagree": 0, "too_close_to_tell": 82}}, "all methods": {"on_each_member's_sign": {"agree": 69, "disagree": 0}, "on_each_pair's_order": {"agree": 2260, "disagree": 0, "too_close_to_tell": 86}}, "LDA against r²SCAN": {"on_each_member's_sign": {"agree": 69, "disagree": 0}, "on_each_pair's_order": {"agree": 2267, "disagree": 0, "too_close_to_tell": 79}, "mean_difference": -0.000884, "mean_absolute_difference_as_percent_of_the_mean_size": 0.1, "mean_absolute_difference_in_changes_between_members_as_percent_of_their_mean_size": 0.3}, "PBE0 against r²SCAN": {"on_each_member's_sign": {"agree": 69, "disagree": 0}, "on_each_pair's_order": {"agree": 2268, "disagree": 0, "too_close_to_tell": 78}, "mean_difference": 2.9e-05, "mean_absolute_difference_as_percent_of_the_mean_size": 0.0, "mean_absolute_difference_in_changes_between_members_as_percent_of_their_mean_size": 0.1}, "ωB97M-V against r²SCAN": {"on_each_member's_sign": {"agree": 69, "disagree": 0}, "on_each_pair's_order": {"agree": 2267, "disagree": 0, "too_close_to_tell": 79}, "mean_difference": 0.000377, "mean_absolute_difference_as_percent_of_the_mean_size": 0.1, "mean_absolute_difference_in_changes_between_members_as_percent_of_their_mean_size": 0.4}, "MP2 against r²SCAN": {"on_each_member's_sign": {"agree": 35, "disagree": 0}, "on_each_pair's_order": {"agree": 583, "disagree": 0, "too_close_to_tell": 12}, "mean_difference": -0.000171, "mean_absolute_difference_as_percent_of_the_mean_size": 0.1, "mean_absolute_difference_in_changes_between_members_as_percent_of_their_mean_size": 0.4}, "CCSD(T) against r²SCAN": {"on_each_member's_sign": {"agree": 35, "disagree": 0}, "on_each_pair's_order": {"agree": 583, "disagree": 0, "too_close_to_tell": 12}, "mean_difference": 8.57e-05, "mean_absolute_difference_as_percent_of_the_mean_size": 0.1, "mean_absolute_difference_in_changes_between_members_as_percent_of_their_mean_size": 0.4}, "Hartree–Fock against r²SCAN": {"on_each_member's_sign": {"agree": 69, "disagree": 0}, "on_each_pair's_order": {"agree": 2264, "disagree": 0, "too_close_to_tell": 82}, "mean_difference": 0.000565, "mean_absolute_difference_as_percent_of_the_mean_size": 0.1, "mean_absolute_difference_in_changes_between_members_as_percent_of_their_mean_size": 0.6}}}]}